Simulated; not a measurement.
{"material": "amorphous SiO₂/largely crystalline HfO₂ with an oxide layer of 50% Gd and 50% Nb", "family": "dipole layers between amorphous silica and largely crystalline hafnia", "design": {"dopant": "Nb", "codopant": "Gd", "share": 50}, "added_cations_1e14_per_cm2": {"Gd": 3.63, "Nb": 3.63}, "method": "Learned potentials made this structure. NEP89 quenched the two films, and PET-MAD relaxed them, and then, with every mass set to 25 u, melted the middle of the stack at 5000 K, held it at 3200 K for 4.5 ps, cooled it to 1400 K in 9 ps and then to 100 K, and relaxed it. r²SCAN in VASP at 420 eV (PAW, Γ point, dipole correction) then relaxed it for up to 12 steps, towards 0.12 eV/Å. Atoms tagged 0 stayed where the potentials put them, and those tagged 2 moved as one body. A threshold shift is the vacuum step of a blank, which is the same stack with a layer of HfO₂, less this stack's. The learned potential is poor for open 4f shells, so it melted Y in place of Gd, and only the DFT relaxation tells the two apart. There Gd is trivalent, with its 4f electrons held in the core, so their levels are left out of the gap. Our DFT code has no PAW file of Eu, Gd or Yb with 4f in the core, so VASP calculated these cells. The undoped ones are our DFT code's.", "check_against_measurements": "This method missed its check: for six elements, differences between mean shifts were 0.32 V off, where 0.25 was allowed and predicting no change gives 0.44. That supports a large change's direction, and not its size. The other quantities are unchecked. Measured with Gd alone, in other stacks: about −0.35 V from a cap of unknown dose, though +0.11 V without the gate's silicon overlayer (Caraveo-Frescas et al., Applied Physics Letters, 2012). No measured shift was compared for Nb.", "limits": "There is no silicon channel, gate metal or fixed charge, and the layer was put at the interface by hand. The potentials have no explicit long-range electrostatics. PET-MAD's energies favour large dipoles more than r²SCAN's do, so it probably exaggerates differences between layers. The slab's free faces can set its gap. The melt's height is fixed by an assumed volume for each oxide, which the added thickness mostly repeats.", "note": "This is one small glass. Its step scatters from glass to glass by 0.6 to 1.2 V, depending on the layer, so only the mean of many is a prediction. A state's shares are of its weight inside VASP's PAW spheres, and another division would give other shares.", "zero_of_the_shifts": "The blank only adds HfO₂ to HfO₂, which should shift nothing, yet its vacuum step lies 0.26 ± 0.05 V from that of the stack with no layer, for an unknown cause. So the zero of these shifts is unsure by about that much, and those from the blank were mostly more negative than the measured ones. This layer's mean shift is negative from the blank and positive from the stack with no layer, so the calculation doesn't show which way it moves a threshold.", "threshold_shift_of_all_cells_V": {"mean": -0.213, "standard_error": 0.074, "cells": 127, "mean_from_the_stack_with_no_layer": 0.05}, "r2SCAN": {"vacuum_step_hafnia_less_silica_eV": -3.007, "slab_gap_eV": 3.076, "highest_filled_state_shares": {"O": 0.97, "Si": 0.01, "Hf": 0.0, "Gd": 0.01, "Nb": 0.01}, "lowest_empty_state_shares": {"O": 0.13, "Si": 0.0, "Hf": 0.05, "Gd": 0.01, "Nb": 0.8}, "threshold_shift_V": 1.414, "largest_force_left_eV_per_angstrom": 0.38, "dopants": {"Gd": {"effective_coordination_number": 5.38, "oxygen_bond_angstrom": 2.302, "share_of_its_oxygens_on_Si": 0.16, "share_of_its_oxygens_on_Hf": 0.58}, "Nb": {"effective_coordination_number": 4.38, "oxygen_bond_angstrom": 1.924, "share_of_its_oxygens_on_Si": 0.24, "share_of_its_oxygens_on_Hf": 0.47}}, "Si_O_Si_bridges": 44, "oxygens_on_one_Si": 8, "O_O_bonds": 0}, "structure_from_the_learned_potentials": {"cell_angstrom": [10.5, 10.5, 29.0], "elements": "O O O Si O Si O Si O O O Si Si O Si O Si O O Si O O O Si Si O O O Si Si O Si O Si O Si O Si O Si O O Si O Si O O O O Si O O O O O O O O O O Si O Si O Si O O O O O Si O O O O O Hf O Hf Hf Hf Hf O O O O Hf O O Hf O O Hf O O Hf O O Hf O O O Hf O O O O Hf O Hf Hf O O O Hf O Hf O Hf O Hf O O Hf O O O O O O O O O O Hf Hf O Hf O Hf O O Hf O O O Gd Nb O O O O Gd Nb Gd O O Nb Nb O Gd O O O O O O O", "tags": "000101100101110000010110110111000110101010011011010010101100001101010001111121112211212122222212221121112121221222111212111222212112112122122112111111111111111111111111", "positions_angstrom": [[5.747, 2.725, 7.397], [1.735, 3.892, 5.428], [0.318, 4.396, 7.575], [6.294, 2.925, 8.903], [6.294, 5.914, 7.257], [3.814, 4.43, 10.327], [2.444, 4.444, 9.408], [0.259, 4.372, 5.948], [9.318, 0.576, 5.167], [6.949, 4.731, 11.732], [5.131, 6.697, 5.161], [10.169, 6.216, 11.529], [0.968, 5.085, 8.963], [8.691, 2.63, 11.918], [8.843, 1.992, 5.827], [10.344, 5.91, 5.544], [7.461, 5.685, 8.359], [9.013, 8.357, 5.807], [1.593, 8.544, 7.531], [7.849, 8.456, 12.026], [6.5, 4.325, 5.206], [5.726, 9.299, 9.464], [0.696, 2.675, 11.228], [5.953, 2.95, 5.808], [1.635, 8.12, 9.06], [6.562, 7.411, 12.004], [3.918, 0.04, 8.394], [9.442, 5.161, 12.545], [8.233, 4.082, 12.515], [4.311, 8.988, 8.732], [9.634, 3.344, 5.337], [9.035, 6.769, 6.009], [1.346, 0.962, 8.199], [2.019, 2.812, 12.128], [4.99, 3.512, 9.68], [6.416, 5.857, 5.628], [0.617, 8.882, 9.978], [2.049, 9.017, 6.048], [6.645, 1.458, 9.596], [10.226, 0.905, 8.23], [7.074, 6.44, 9.716], [4.352, 7.884, 7.5], [3.193, 3.701, 6.157], [1.449, 6.571, 8.734], [6.27, 6.08, 11.086], [0.735, 9.336, 5.191], [3.141, 8.412, 9.706], [4.685, 5.779, 10.765], [9.304, 1.963, 7.396], [6.262, 0.047, 10.413], [8.743, 6.346, 7.581], [9.842, 10.011, 7.503], [9.278, 5.153, 20.124], [4.4, 3.028, 5.244], [9.154, 7.588, 11.552], [3.531, 5.275, 6.638], [10.32, 5.298, 10.139], [3.225, 3.791, 11.693], [7.236, 1.981, 5.492], [2.794, 10.474, 6.156], [9.833, 9.723, 5.903], [7.792, 6.409, 5.053], [9.917, 1.626, 11.339], [5.629, 10.348, 14.149], [3.943, 6.858, 6.264], [9.735, 1.14, 9.78], [7.516, 4.09, 8.676], [1.041, 6.802, 12.059], [2.828, 7.73, 5.45], [3.059, 2.506, 7.279], [2.815, 0.906, 7.508], [7.537, 9.802, 11.144], [8.069, 9.012, 13.601], [3.254, 1.198, 14.783], [7.763, 4.038, 14.11], [0.166, 7.462, 18.071], [0.5, 5.481, 23.516], [4.188, 7.937, 18.264], [9.296, 3.736, 18.572], [0.704, 1.204, 19.795], [2.25, 8.146, 22.412], [7.498, 5.482, 23.516], [0.002, 10.025, 19.144], [7.803, 10.221, 18.838], [7.5, 6.734, 21.933], [2.526, 0.273, 19.158], [9.249, 8.145, 22.414], [5.745, 2.704, 20.282], [7.497, 4.01, 22.128], [5.746, 2.894, 22.418], [0.498, 9.26, 22.129], [9.247, 4.334, 23.944], [7.5, 0.23, 23.522], [7.497, 1.484, 21.941], [7.398, 2.63, 18.286], [0.499, 0.229, 23.523], [5.753, 9.582, 23.944], [2.249, 4.332, 23.946], [2.27, 3.921, 18.458], [2.276, 2.645, 20.288], [7.501, 9.263, 22.125], [5.79, 7.874, 20.316], [7.624, 6.439, 19.809], [5.156, 0.407, 11.554], [5.744, 1.526, 23.895], [5.517, 0.197, 19.728], [2.247, 6.774, 23.884], [0.444, 6.439, 19.844], [5.748, 6.777, 23.886], [3.997, 5.482, 23.514], [5.779, 4.051, 18.376], [3.995, 4.009, 22.126], [9.247, 9.581, 23.947], [9.25, 1.524, 23.895], [5.991, 9.066, 18.639], [9.234, 7.78, 20.247], [1.728, 2.322, 15.228], [2.246, 1.522, 23.897], [9.219, 8.98, 17.998], [5.746, 4.336, 23.94], [3.982, 1.48, 19.821], [5.774, 5.402, 19.86], [10.19, 0.364, 12.337], [2.246, 2.892, 22.421], [0.498, 6.733, 21.931], [3.999, 6.734, 21.931], [2.251, 9.58, 23.942], [5.838, 7.416, 14.964], [9.251, 6.775, 23.888], [8.286, 9.504, 16.086], [2.172, 7.85, 20.122], [0.498, 1.482, 21.939], [2.264, 5.327, 19.983], [5.671, 9.49, 16.724], [9.247, 2.894, 22.42], [3.95, 6.567, 19.812], [3.996, 1.483, 21.939], [5.751, 8.146, 22.412], [0.353, 8.722, 14.133], [4.001, 0.229, 23.522], [4.003, 9.262, 22.128], [9.25, 2.274, 20.165], [7.33, 1.379, 19.824], [0.499, 4.009, 22.129], [5.954, 4.788, 16.412], [1.581, 3.326, 13.614], [1.951, 8.871, 17.996], [7.869, 4.849, 15.826], [3.147, 9.244, 13.018], [2.308, 7.2, 16.348], [0.466, 5.025, 18.248], [3.946, 5.266, 18.121], [4.352, 6.632, 16.395], [3.984, 0.291, 13.116], [0.561, 5.969, 16.224], [7.731, 5.094, 18.161], [2.64, 1.311, 12.193], [6.561, 9.082, 15.086], [9.845, 9.97, 14.863], [8.846, 6.363, 15.665], [1.086, 8.992, 12.022], [4.064, 2.736, 18.258], [9.301, 3.845, 16.478], [1.989, 3.991, 16.384], [0.178, 9.569, 16.6], [7.486, 7.732, 18.219], [0.597, 2.489, 18.295], [0.088, 1.196, 15.056]]}, "structure_after_r2SCAN": {"cell_angstrom": [10.5, 10.5, 29.0], "elements": "O O O Si O Si O Si O O O Si Si O Si O Si O O Si O O O Si Si O O O Si Si O Si O Si O Si O Si O Si O O Si O Si O O O O Si O O O O O O O O O O Si O Si O Si O O O O O Si O O O O O Hf O Hf Hf Hf Hf O O O O Hf O O Hf O O Hf O O Hf O O Hf O O O Hf O O O O Hf O Hf Hf O O O Hf O Hf O Hf O Hf O O Hf O O O O O O O O O O Hf Hf O Hf O Hf O O Hf O O O Gd Nb O O O O Gd Nb Gd O O Nb Nb O Gd O O O O O O O", "tags": "000101100101110000010110110111000110101010011011010010101100001101010001111121112211212122222212221121112121221222111212111222212112112122122112111111111111111111111111", "positions_angstrom": [[5.747, 2.725, 7.397], [1.735, 3.892, 5.428], [0.318, 4.396, 7.575], [6.347, 2.883, 8.882], [6.294, 5.914, 7.257], [3.845, 4.252, 10.384], [2.482, 4.324, 9.464], [0.259, 4.372, 5.948], [9.318, 0.576, 5.167], [7.058, 4.653, 11.655], [5.131, 6.697, 5.161], [10.247, 6.114, 11.451], [1.058, 5.012, 8.931], [8.731, 2.479, 11.796], [8.843, 1.992, 5.827], [10.344, 5.91, 5.544], [7.461, 5.685, 8.359], [9.013, 8.357, 5.807], [1.593, 8.544, 7.531], [7.913, 8.305, 11.892], [6.5, 4.325, 5.206], [5.736, 9.271, 9.417], [0.758, 2.448, 11.189], [5.953, 2.95, 5.808], [1.645, 8.013, 9.01], [6.574, 7.32, 12.004], [3.918, 0.04, 8.394], [9.579, 4.984, 12.458], [8.338, 3.944, 12.38], [4.305, 8.987, 8.716], [9.634, 3.344, 5.337], [9.035, 6.769, 6.009], [1.346, 0.962, 8.199], [2.078, 2.467, 12.096], [5.054, 3.407, 9.715], [6.416, 5.857, 5.628], [0.549, 8.66, 9.929], [2.049, 9.017, 6.048], [6.757, 1.397, 9.512], [10.226, 0.905, 8.23], [6.99, 6.418, 9.7], [4.352, 7.884, 7.5], [3.193, 3.701, 6.157], [1.639, 6.463, 8.657], [6.276, 5.981, 11.09], [0.735, 9.336, 5.191], [3.116, 8.431, 9.712], [4.683, 5.603, 10.908], [9.304, 1.963, 7.396], [6.366, -0.005, 10.325], [8.743, 6.346, 7.581], [9.842, 10.011, 7.503], [9.488, 4.665, 19.82], [4.4, 3.028, 5.244], [9.128, 7.354, 11.415], [3.531, 5.275, 6.638], [10.389, 5.235, 10.056], [3.289, 3.46, 11.688], [7.236, 1.981, 5.492], [2.794, 10.474, 6.156], [9.833, 9.723, 5.903], [7.792, 6.409, 5.053], [9.946, 1.454, 11.314], [5.858, 10.197, 14.023], [3.943, 6.858, 6.264], [9.727, 0.976, 9.778], [7.516, 4.09, 8.676], [1.125, 6.716, 11.948], [2.828, 7.73, 5.45], [3.059, 2.506, 7.279], [2.815, 0.906, 7.508], [7.61, 9.665, 11.033], [8.222, 8.824, 13.453], [3.304, 0.87, 14.72], [7.845, 3.757, 13.941], [0.343, 6.978, 17.792], [0.718, 4.942, 23.189], [4.481, 7.403, 17.886], [9.538, 3.275, 18.267], [0.934, 0.735, 19.445], [2.468, 7.607, 22.084], [7.716, 4.943, 23.189], [0.232, 9.546, 18.891], [8.035, 9.726, 18.602], [7.718, 6.195, 21.605], [2.742, -0.175, 18.83], [9.467, 7.606, 22.087], [5.964, 2.205, 19.977], [7.715, 3.471, 21.801], [5.964, 2.355, 22.091], [0.716, 8.722, 21.801], [9.465, 3.795, 23.616], [7.718, -0.309, 23.195], [7.715, 0.944, 21.613], [7.636, 2.17, 17.991], [0.717, -0.31, 23.195], [5.971, 9.044, 23.616], [2.467, 3.793, 23.619], [2.523, 3.495, 18.222], [2.493, 2.154, 19.982], [7.719, 8.724, 21.798], [5.98, 7.378, 20.016], [7.849, 5.956, 19.497], [5.305, 0.43, 11.486], [5.962, 0.987, 23.567], [5.748, -0.285, 19.442], [2.465, 6.235, 23.557], [0.669, 5.963, 19.546], [5.966, 6.238, 23.559], [4.215, 4.943, 23.187], [5.982, 3.549, 18.106], [4.213, 3.47, 21.799], [9.465, 9.042, 23.619], [9.468, 0.985, 23.567], [6.213, 8.58, 18.358], [9.454, 7.275, 19.972], [1.801, 1.972, 15.245], [2.464, 0.983, 23.57], [9.448, 8.539, 17.702], [5.964, 3.797, 23.613], [4.207, 0.975, 19.505], [6.021, 4.92, 19.556], [10.204, 0.196, 12.342], [2.464, 2.352, 22.094], [0.716, 6.194, 21.604], [4.217, 6.195, 21.604], [2.469, 9.041, 23.614], [5.998, 7.138, 14.945], [9.469, 6.236, 23.561], [8.462, 9.176, 15.903], [2.416, 7.358, 19.815], [0.716, 0.943, 21.612], [2.495, 4.862, 19.721], [5.859, 9.365, 16.593], [9.465, 2.355, 22.093], [4.19, 6.113, 19.48], [4.214, 0.944, 21.612], [5.969, 7.607, 22.085], [0.618, 8.543, 13.895], [4.219, -0.31, 23.194], [4.221, 8.723, 21.8], [9.503, 1.796, 19.827], [7.556, 0.893, 19.502], [0.717, 3.47, 21.802], [6.131, 4.312, 16.194], [1.639, 2.926, 13.599], [2.151, 8.415, 17.633], [8.068, 4.525, 15.662], [3.533, 8.93, 12.827], [2.46, 6.802, 16.061], [0.701, 4.538, 18.024], [4.17, 4.781, 17.89], [4.423, 5.967, 15.963], [4.174, 0.082, 13.046], [0.734, 5.541, 15.93], [7.968, 4.614, 17.875], [2.636, 0.928, 12.1], [6.713, 8.842, 14.977], [9.947, 9.714, 14.552], [9.007, 6.073, 15.452], [1.406, 8.948, 11.845], [4.286, 2.266, 17.988], [9.612, 3.523, 16.189], [2.297, 3.708, 16.177], [0.352, 9.15, 16.353], [7.708, 7.268, 17.936], [0.878, 1.995, 17.885], [0.142, 0.916, 15.011]]}, "run_times": ["melt and quench of 2 cells with the learned potential PET-MAD, 64 runs (168 atoms): 2,176 to 6,065 s each on 4 vCPUs (AMD EPYC, Intel Xeon).", "r²SCAN relaxation in VASP, 128 runs (168 atoms): 936 to 8,833 s each on 16 vCPUs (AMD EPYC, Intel Xeon).", "HSE06 single point in VASP, 4 runs (168 atoms): 1,689 to 2,091 s each on 16 vCPUs (AMD EPYC)."]}